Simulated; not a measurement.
{"formula": "Cs2CaPuBr6", "space_group": "Fm-3m", "property": "refractive index and optical absorption", "method": {"name": "r²SCAN+rVV10 by independent particles, moved to HSE06's gap, without excitons, local fields, phonons or spin–orbit coupling", "program": "dft", "known_error": "We have no test on magnets, and in our tests on 54 other crystals with direct gaps over 1.2 eV, it missed the refractive index measured below the gap by 3% on average."}, "notes": ["Spin–orbit coupling, which is left out, splits a partly filled f shell, and may change the gap and this spectrum markedly.", "The onsets share the error of HSE06's gap. We have no test on such magnets, and in our tests on four magnetic dioxides of actinides HSE06 missed the measured gap by 0.3 eV on average.", "The remaining notes are on the crystal's structure and ground state.", "A partly filled 5f shell has several states in r²SCAN, and a calculation can end in one that is up to 0.1 eV per atom above the lowest, with another gap and another ranking of the magnetic orders. In our tests, r²SCAN put plutonium's dihalides, Pu₂Cl₅ and Pu₂Br₅ 50 to 150 meV per atom below mixtures of the metal and the trihalide. That is doubtful, since a study of the phase diagram of Pu and PuCl₃ found no lower chloride (Los Alamos report LADC-5728).", "r²SCAN puts the filled 5f levels of plutonium too high and the empty ones too low, so the real gap may be much wider than r²SCAN's, as it was by 1.5 to 2 eV in our tests of three dioxides. Spin–orbit coupling, which is left out, splits the 5f bands of plutonium, and may change the band gap markedly.", "r²SCAN+rVV10 can choose the wrong magnetic order, or give one to a crystal that really has none."], "caution": "Some of these results are doubtful; see the notes after them.", "structure": {"cell": {"a": 11.526}, "sites": [["Cs", "8c", 0.25, 0.25, 0.25], ["Ca", "4a", 0, 0, 0], ["Pu", "4b", 0.5, 0.5, 0.5], ["Br", "24e", 0.2451, 0, 0]], "relaxed_in": "r²SCAN+rVV10", "starting_structure": "a calculated one from the Alexandria database"}, "values": {"refractive_index_at_long_wavelengths": 1.86, "electronic_permittivity": 3.47, "refractive_index_at_589_nm": 1.79, "abbe_number": null, "onset_of_direct_absorption_at_1_per_μm_eV": 1.58, "onset_above_band_gap_eV": 0.12, "onset_of_direct_absorption_at_10_per_μm_eV": 6.63, "direct_absorption_at_589_nm_per_μm": 5.3, "efficiency_of_an_ideal_solar_cell_0.5_μm_thick_by_direct_absorption_percent": 28.7}, "ground_state": {"method": "r²SCAN+rVV10", "program": "dft", "energy_above_hull_meV_per_atom": 29, "magnetic_order": "ferromagnetic", "kind_of_order_is_decided_in_this_method": false}, "notes_on_the_results": {"notes": ["Every transition is moved up by 1.01 eV, which makes the least direct gap 1.46 eV, as in HSE06. That is also its band gap.", "The transition across r²SCAN+rVV10's least direct gap, at Γ, is weak: its Kane energy 2|p|²/m is 0.08 eV, as a mean over polarisations. That is summed over the 3 transitions within about 0.03 eV of the lowest. The first transition at that point whose mean Kane energy is 1 eV or more lies 1.99 eV higher.", "Up to 8 eV, the mean ε₂, smoothed by 0.1 eV, has peaks of 1.4 at 1.8 eV, 0.77 at 3.1 eV, 0.72 at 3.6 eV and 5.4 at 7.9 eV.", "Light of 589 nm lies above the direct gap, so the index there is the real part of a complex one, which we haven't tested and which can change fast with the wavelength. The index doesn't rise from 656 nm to 486, where it is 1.85 and 1.71, so it has no Abbe number.", "Sunlight (AM1.5G) offers 30.6 mA/cm² above the band gap of 1.46 eV, of which a film 500 nm thick on a mirror, with no reflection at its front, absorbs 27.0. With only the radiative loss of a perfect absorber with that gap, a film's efficiency would be 28.7%. That is as uncertain as the absorption near the edge.", "The shift exceeds the gap that it corrects, so the strength of the absorption near the edge is uncertain. Where that absorption is strong, the index is uncertain too, even at long wavelengths. In a magnet one shift for all transitions is crude, and those within an ion's own shell, which colour many such crystals, are missing. With Pu, spin–orbit coupling could lower the edge by anything from almost nothing to about 1.2 eV, and no value from this spectrum is corrected for that. If p, d or f levels of Pu form a band edge, spin–orbit coupling mixes them, which can brighten a weak or forbidden transition, though not one that parity forbids. r²SCAN+rVV10 misplaces the f levels of Pu, so the transitions from or to them are unreliable.", "The remaining notes are on the crystal's structure and ground state.", "The ground state's moments on plutonium are the spins alone, without the orbital moments that spin–orbit coupling brings. The real moments on plutonium, and their order, may be quite different, or they may vanish.", "The magnetic order is undecided, since the states that were compared may fill their orbitals differently."]}, "run_times": {"this_property": ["HSE06 single point with band energies, 2 runs (10 atoms, 3×3×3 k-mesh, bands at 3 k-points, spin-polarised): 2.3 to 4.0 min each on 16 vCPUs (Intel Xeon).", "PBEsol+U single point, 4 runs (10 atoms, 2×2×2 k-mesh, spin-polarised): 9 to 14 s each on 4 vCPUs (Intel Xeon), summing to 45 s.", "PBEsol+U search for the lowest filling of the orbitals (10 atoms, 2×2×2 k-mesh, spin-polarised, light settings): 85 s on 4 vCPUs (Intel Xeon).", "r²SCAN+rVV10 single point with independent-particle optics (10 atoms, 6×6×6 k-mesh, 82 empty bands, k·p interpolation between the k-points, spin-polarised): 17 min on 4 vCPUs (Intel Xeon).", "r²SCAN+rVV10 single point with independent-particle optics (10 atoms, 6×6×6 k-mesh, 1 k-point for the optics, 32 empty bands, spin-polarised): 38 s on 16 vCPUs (Intel Xeon).", "Together these used 3.1 vCPU-hours."]}}